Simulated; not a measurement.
{"formula": "Mg2NF", "space_group": "I4_1/amd", "property": "point defect", "of": {"defect": "F on N's site"}, "method": {"name": "r²SCAN supercell at one k-point, searched from several starting structures in PBEsol, relaxed in VASP, given its energies by single points in our DFT code, corrected for its size, and set against HSE06's band edges", "program": "VASP 6.6.1 for the supercells' structures, with our DFT code for their energies, our DFT code for the band edges and the permittivity, and pydefect 0.10.1 for the correction", "known_error": "This sort of defect wasn't checked systematically, but donors' levels deeper than 0.1 eV were 0.4 eV from measured ones on average, and anion vacancies' 0.6 eV; formation energies were 0.5 eV off for Schottky and Frenkel pairs, nearly all in halides, and a like calculation of neutral oxygen vacancies was 0.8 eV off. All those tests but the oxygen vacancies' had VASP's energies for the supercells, and not our DFT code's. The cells weren't relaxed again in our DFT code, which would usually change the energies only slightly."}, "notes": ["Charges from +2 to 0 were calculated, in a supercell of 72 atoms whose images lie 10.1 Å apart. There, at one mean-value k-point, away from Γ, VASP relaxed twelve defect structures with PBEsol, and then, with r²SCAN, the best at each charge that the defect held. A relaxation stops, often at its first step in the second functional, once it is predicted to gain under 4 meV more in the first or 8 meV in the second, and that gain is counted. One that runs out of steps may have up to 50 meV left. The size correction (after Kumagai and Oba) uses a static permittivity of 9.0 to 12.5 by axis.", "The remaining notes are on the crystal's structure and ground state.", "The gap in r²SCAN is typically 20 to 30% too narrow, by our tests."], "caution": "Some of these results are doubtful; see the notes after them.", "structure": {"origin_choice": 2, "cell": {"a": 4.173, "c": 10.054}, "sites": [["Mg", "8e", 0, 0.25, 0.0874], ["N", "4a", 0, 0.75, 0.125], ["F", "4b", 0, 0.25, 0.375]], "relaxed_in": "r²SCAN", "starting_structure": "a calculated one from the Materials Project"}, "values": {"host_band_gap_eV": 3.6, "stable_charges": [2, 0], "further_charges_may_be_stable": true, "transition_levels": [{"charges": "+2/0", "above_valence_band_eV": 2.95, "below_conduction_band_eV": 0.65}], "formation_energy_with_fermi_level_at_valence_band_top_eV": {"+2": -2.85, "0": 3.05}, "formation_energy_with_fermi_level_in_mid_gap_eV": 0.75, "growth_for_these_energies": {"favours_the_defect": "most", "chemical_potentials_from_elements_at_0_K_eV": {"F": -5.8, "N": -2.31}, "in_equilibrium_with": ["elemental Mg", "solid Mg₃N₂ from the Materials Project", "solid Mg₃NF₃ from the Materials Project"]}, "opposite_growth": {"chemical_potentials_from_elements_at_0_K_eV": {"F": -5.37, "N": -1.03}, "in_equilibrium_with": ["N₂ gas at 1000 K and 1 bar", "solid Mg₃N₂ from the Materials Project", "solid Mg₃NF₃ from the Materials Project"], "adds_to_formation_energy_eV": 0.85}}, "ground_state": {"method": "r²SCAN", "program": "our DFT code", "energy_above_hull_meV_per_atom": 4, "magnetic_order": "none"}, "notes_on_the_results": {"notes": ["Aligned by the mean electrostatic potential, HSE06's valence-band top lies 0.63 eV below r²SCAN's, and its conduction-band bottom 0.07 eV above r²SCAN's, whose gap is 2.90 eV with the supercell's settings. Unless it is said below, a deep level stays put while those edges move, so its depth changes by that edge's shift.", "The formation energies and levels are from single points in our DFT code with r²SCAN, at the same k-point, on the structures that VASP relaxed: the perfect cell's and the defect's at charges of +2, +1 and 0. The elements' energies are our DFT code's too, as the chemical potentials are. The structures, the spins, the orbitals that decide which states count and the trapped electron's binding are VASP's. So are r²SCAN's own gap and band edges above.", "The level (+2/0) is where those two charges cross, but the charge +1 may be stable between them, since the search for a trapped electron found only one that has at most a quarter of its orbital on any one atom, and whose depth this method can't give. Such a carrier can still be a small polaron that one atom shares with its neighbours. By r²SCAN or r²SCAN+rVV10, with the self-interaction taken out, most that we examined had over two thirds of their orbital on seven atoms. The charge of 0 may not be stable at all, since the state at a charge of +1 may lie lower.", "At a charge of +2, it has 6 Mg at 2.22 to 2.62 Å, where N had 6 Mg at 2.13 Å. At a charge of 0, it has 3 Mg at 1.89 to 2.31 Å, where N had 6 Mg at 2.13 Å (of which 3 Mg are now 2.33 to 3.53 Å away), and lies 1.5 Å off the site.", "These energies put the crystal 4 meV per atom above its competing phases of other formulas, which is within the functional's error, so it is taken as level with them, which narrows the chemical potentials' range or fixes them.", "No run was made at a negative charge, since the search stops where PBEsol shows no level of the defect's own for more electrons, so such a state isn't ruled out.", "These further numbers aren't settled. A state at a charge of +1 isn't counted, since a carrier might trap itself more deeply. If it is counted, then by r²SCAN's own states, at +2, +1 and 0, the metastable (+2/+1) lies 0.48 eV below the conduction-band bottom. At a charge of +1 the search for a trapped electron found one that is bound by 1.02 eV, but only 18% of it lies on its leading atom. The distortion that traps the electron costs 1.59 eV, so that its light would peak at 1.00 eV.", "F₂ and N₂ are taken as no richer than at 1000 K and 1 bar, and all else is at 0 K. With the Fermi level less than 1.42 eV above the valence-band top its energy is below zero, so it would form until it had pushed the Fermi level back.", "Only the nearest neighbours are listed, so longer bonds may be left out. HSE06 often makes so wide a gap too narrow, by a few tenths of an eV or, in the widest, by over 2 eV, so levels may lie further from one edge or both than is given, and one just inside the true gap may be missed. The edges' error also passes into the formation energies of charged states, and of those with a shallow or localised carrier."]}, "run_times": {"this_property": ["Our DFT code, r²SCAN single point, 5 runs: from 5 s (8 atoms, 128 k-points) to 65 s (72 atoms, 1 k-point, spin-polarised, charged cell) on 4 vCPUs, summing to 2.7 min.", "Our DFT code, HSE06 single point with band energies (8 atoms, 147 k-points, bands at 2 k-points): 20 s on 16 vCPUs (AMD EPYC).", "Our DFT code, r²SCAN single point with band energies (8 atoms, 243 k-points, bands at 4 k-points): 4 s on 4 vCPUs (AMD EPYC).", "Our DFT code, r²SCAN DFPT Γ-point phonons, permittivity and Born charges with their ground state (8 atoms, 200 k-points, further k-points of its own for the field's response): 12 s on 16 vCPUs (AMD EPYC).", "pydefect, finite-size charge corrections, 15 runs: 2 to 4 s each on 4 vCPUs, summing to 35 s.", "Its runs, timed or not, include those on the perfect crystal, and any on an element, but not those behind its hull of competing phases."]}}